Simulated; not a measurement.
{"formula": "AgAl4Se7", "space_group": "Pmn2_1", "property": "refractive index and optical absorption", "method": {"name": "r²SCAN+rVV10 by independent particles, moved to HSE06's gap, without excitons, local fields, phonons or spin–orbit coupling", "program": "dft", "known_error": "Our tests don't cover a spectrum that fails its checks."}, "notes": ["Coordinates of k are in the reciprocal axes of the conventional cell.", "The remaining notes are on the crystal's structure and ground state.", "r²SCAN+rVV10 can choose the wrong magnetic order, or give one to a crystal that really has none."], "caution": "Some of these results are doubtful; see the notes after them.", "values": {"refractive_index_at_589_nm": null, "onset_of_direct_absorption_at_1_per_μm_eV": null}, "structure": {"cell": {"a": 14.908, "b": 6.892, "c": 6.449}, "sites": [["Ag", "2a", 0, 0.1673, 0], ["Al", "4b", 0.1274, 0.6727, 0.0737], ["Al", "4b", 0.2406, 0.8264, 0.5575], ["Se", "2a", 0, 0.8084, 0.9082], ["Se", "4b", 0.1102, 0.663, 0.4387], ["Se", "4b", 0.1414, 0.3606, 0.9141], ["Se", "4b", 0.2414, 0.1582, 0.4339]], "relaxed_in": "r²SCAN+rVV10", "starting_structure": "a calculated one from the Alexandria database"}, "ground_state": {"method": "r²SCAN+rVV10", "program": "dft", "energy_above_hull_meV_per_atom": 120, "magnetic_order": "ferromagnetic", "kind_of_order_is_decided_in_this_method": false}, "notes_on_the_results": {"notes": ["The unshifted direct gap is under 0.15 eV. The dipoles grow as one over that gap, and a shift doesn't shrink them, so the absorption near the edge can be far too high. So none of the figures in these notes is given as a value.", "Optical spectrum by independent particles, in the DFT code with r²SCAN+rVV10, without excitons, local fields, phonons or spin–orbit coupling. Every transition is moved up by 0.27 eV, which makes the least direct gap 0.36 eV, as in HSE06. That is also its band gap.", "The transition across r²SCAN+rVV10's least direct gap, at a point near k = (0.5, 0.17, 0.5), is weak: its Kane energy 2|p|²/m is 0.29 eV, as a mean over polarisations (0.85 along a, 0.03 along b and 0.01 along c). Both ends of the gap are degenerate there, and the Kane energy is for one state at one end, summed over those at the other. If their numbers differ, that one state is at the end with fewer. No transition at that point up to 3.0 eV higher has a mean Kane energy of 1 eV. But absorption is strong just above that gap, from transitions at other k-points, so this one doesn't describe the edge, which is given no Kane energy.", "Averaged over polarisations, absorption reaches 1 per μm (10⁴ cm⁻¹) at 0.36 eV, which is at the band gap of 0.36 eV, and 10 per μm at 0.40 eV. At 589 nm (2.10 eV) it is 2.6 per μm.", "The polarisations' onsets lie close together: their spread, from where one reaches 1 per μm to where all do, is 0.02 eV.", "Up to 7 eV, the mean ε₂, smoothed by 0.1 eV, has a peak of 23 at 0.5 eV.", "With the ions held, the mean permittivity is 19.41 in the static limit, for a long-wave index of 4.41 and a birefringence of 4.103. At 589 nm the mean refractive index is 1.98 (0.96 along a, 2.38 along b and 2.32 along c), with a birefringence of 1.419. That photon's energy lies above the direct gap, so the index there is the real part of a complex one, and can change fast with the wavelength. The mean index rises by 0.3013 from 656 to 486 nm, for an Abbe number of 3.3, which doesn't count, since the crystal absorbs at or near those wavelengths.", "Sunlight (AM1.5G) offers 67.5 mA/cm² above the band gap of 0.36 eV, of which a film 500 nm thick on a mirror, with no reflection at its front, absorbs 65.8. With only the radiative loss of a perfect absorber with that gap, the film's efficiency would be 7.4%.", "The shift exceeds the gap that it corrects, so the strength of the absorption near the edge is uncertain. In a magnet one shift for all transitions is crude, and those within an ion's own shell, which colour many such crystals, are missing.", "The remaining notes are on the crystal's structure and ground state.", "The magnetic order is undecided, since the lowest states are too close to rank with confidence. DFT often gives a metal weak moments that the real one lacks, so this one's may not be real.", "In r²SCAN+rVV10, a gap as narrow as this crystal's is often half the real one, or less."]}, "run_times": {"this_property": ["HSE06 single point with band energies, 2 runs (24 atoms, 18 k-points, spin-polarised): 2.7 min (bands at 5 k-points) and 3.3 min (bands at 12 k-points) on 32 vCPUs (Intel Xeon).", "PBEsol+U single point (24 atoms, 9 k-points, spin-polarised): 27 s on 4 vCPUs (Intel Xeon).", "HSE06 single point (24 atoms, 18 k-points, spin-polarised): 1.7 min on 32 vCPUs (Intel Xeon).", "r²SCAN+rVV10 single point with independent-particle optics (24 atoms, 144 k-points, 72-point k-mesh for the optics, 262 bands, k·p interpolation between the k-points, spin-polarised): 5.9 min on 16 vCPUs (Intel Xeon).", "r²SCAN+rVV10 single point with independent-particle optics (24 atoms, 144 k-points, 1 k-point for the optics, 31 empty bands, spin-polarised): 3.1 min on 16 vCPUs (AMD EPYC).", "Together these used 6.5 vCPU-hours."]}}